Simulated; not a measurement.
{"formula": "BaTeSe4", "space_group": "C2/c", "property": "Bader charges", "method": {"name": "r²SCAN+rVV10, with Bader's analysis of the density", "program": "our DFT code", "known_error": "In our tests on over 100 crystals, our DFT code's and VASP's mean charges of an element differed by 0.01 e in the median, and by about 0.3 e at most, in perchlorates, where our DFT code's match a calculation with all the electrons."}, "notes": ["A Bader charge is not an oxidation state: in a salt it's usually smaller, and in an alloy it also counts how the atoms share the space.", "Our own script averages the atoms' charges, and gives any maximum of the density on a bond between two like atoms of a non-metal or metalloid to those atoms.", "Electrons between the atoms, as in an electride, count as an atom's unless the density has a maximum there.", "The values leave out spin–orbit coupling."], "caution": "The crystal's structure or ground state is in some doubt; see the notes after the results.", "values": {"mean_charges_e": {"Ba": 1.49, "Te": 0.43, "Se": -0.48}, "mean_basin_volumes_Å3": {"Ba": 28.6, "Te": 35.2, "Se": 30.6}}, "structure": {"cell": {"a": 12.05, "b": 5.174, "c": 12.04, "beta": 97.25}, "sites": [["Ba", "4e", 0, 0.1722, 0.25], ["Te", "4c", 0.25, 0.25, 0], ["Se", "8f", 0.0149, 0.2251, 0.9779], ["Se", "8f", 0.2312, 0.2215, 0.7655]], "relaxed_in": "r²SCAN+rVV10", "starting_structure": "a calculated one from the Alexandria database"}, "ground_state": {"method": "r²SCAN+rVV10", "program": "our DFT code", "energy_above_hull_meV_per_atom": 90, "magnetic_order": "none"}, "notes_on_the_results": {"notes": ["The remaining notes are on the crystal's structure and ground state.", "The ground state's bands, in r²SCAN+rVV10, touch or overlap only slightly, and that functional can close a real gap."]}, "run_times": {"this_property": ["Our DFT code, r²SCAN+rVV10 single point with Bader charges (12 atoms, 108 k-points): 15 s on 16 vCPUs (AMD EPYC)."]}}